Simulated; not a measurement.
{"formula": "CaIn2O4", "space_group": "Fd-3m", "property": "doping limits", "method": {"name": "r²SCAN supercells of the charged native defects, at one k-point, corrected for their size, and set against HSE06's band edges", "program": "VASP 6.6.1, with our DFT code for the band edges and the permittivity, and pydefect 0.10.1 for the correction", "known_error": "Where two crystals' limits differed by 0.75 eV or more, the one with the lower value had reached the higher measured carrier density in 26 of 26 p-type pairs, mostly against three oxides, and 36 of 47 n-type ones, and in wide gaps the limits can be too hopeful by 0.7 eV or more."}, "notes": ["The limits are from vacancies of Ca, In and O; interstitial Ca, In and O; the antisites O on Ca, O on In, Ca on O, In on O, In on Ca and Ca on In. Net charges are in brackets, with any spin. With its electrons paired, each is taken at its usual charges, or, if it has none, at growing charges of both signs, up to one that is too great for it, and beyond 4 only as far as its ions' full charges lead. Unpaired electrons are tried where one of those states has a level for them. A listed state needn't be the defect's stable one anywhere in the gap, and at a high charge may include carriers that the host traps beside it. The supercell has 84 atoms, and its images lie 11.4 Å apart. There, at one mean-value k-point, away from Γ, VASP relaxed 72 defect structures with PBEsol, and then, with r²SCAN, each defect's best at each charge that it held. A relaxation stops, often at its first step in the second functional, once it is predicted to gain under 4 meV more in the first or 8 meV in the second, and that gain is counted. One that runs out of steps may have up to 50 meV left. The size correction (after Kumagai and Oba) uses a static permittivity of 9.3.", "A limit is the Fermi level at which the first of these native defects costs nothing, and says nothing of whether a dopant dissolves or is shallow.", "The remaining notes are on the crystal's structure and ground state.", "The gap in r²SCAN is typically 20 to 30% too narrow, by our tests."], "caution": "Some of these results are doubtful; see the notes after them.", "values": {"host_band_gap_eV": 3.56, "p_type_limit_above_valence_band_eV": 1.97, "n_type_limit_below_conduction_band_eV": -0.39, "growth_for_these_limits": "the best for each doping"}, "structure": {"origin_choice": 2, "cell": {"a": 9.28}, "sites": [["Ca", "8a", 0.125, 0.125, 0.125], ["In", "16d", 0.5, 0.5, 0.5], ["O", "32e", 0.264, 0.264, 0.264]], "relaxed_in": "r²SCAN", "starting_structure": "a calculated one from the Materials Project"}, "ground_state": {"method": "r²SCAN", "program": "our DFT code", "energy_above_hull_meV_per_atom": 16, "magnetic_order": "none"}, "notes_on_the_results": {"notes": ["Aligned by the mean electrostatic potential, HSE06's valence-band top lies 0.69 eV below r²SCAN's, and its conduction-band bottom 0.23 eV above r²SCAN's, whose gap is 2.64 eV with the supercell's settings. The chemical potentials are bounded by the crystal's competing phases, calculated in our DFT code with r²SCAN at 0 K, and by O₂ at 1000 K and 1 bar, with free energies from CODATA and the NIST-JANAF tables. Any lower form of its own formula is ignored.", "p-type limit: 1.97 eV, counted from the valence-band top into the gap. With the Fermi level there, In on Ca (+) costs nothing. This is in the growth that favours p-type doping most, with chemical potentials, counted from the elements at 0 K, of −5.34 eV for Ca, −3.00 eV for In and −1.10 eV for O, in equilibrium with O₂ gas at 1000 K and 1 bar and solid CaO from the Materials Project.", "In that growth, with the Fermi level at the valence-band top, the formation energies, in the order in which the donors would pin it, are −1.97 eV for In on Ca (+), −1.41 eV for interstitial Ca (2+), −1.10 eV for the O vacancy (2+), −1.46 eV for interstitial In (3+), −1.59 eV for Ca on O (4+), −1.84 eV for In on O (5+), −0.79 eV for In on O (4+, spin 1/2), −0.09 eV for In on O (3+), 0.01 eV for Ca on O (3+, spin 1/2), 0.97 eV for interstitial In (2+, spin 1/2), 1.00 eV for the O vacancy (+, spin 1/2), 2.07 eV for Ca on O (2+), 3.50 eV for O on Ca (3+, spin 1/2), 3.31 eV for In on O (2+, spin 1/2), 3.90 eV for O on Ca (2+), 3.79 eV for interstitial In (+), 4.35 eV for O on Ca (+, spin 1/2), 6.31 eV for O on In (+, spin 1) and 6.35 eV for In on O (+). In on Ca (+) has 4 O at 2.09 Å, where Ca had 4 O at 2.23 Å.", "n-type limit: −0.39 eV, counted from the conduction-band bottom into the gap, and so inside the band. Only with the Fermi level there would Ca on In (−) cost nothing. In a gap this wide, the error in that edge leaves it open whether n-type doping is hindered. This is in the growth that favours n-type doping most, with chemical potentials, counted from the elements at 0 K, of −3.40 eV for Ca, 0.00 eV for In and −3.08 eV for O, in equilibrium with elemental In and solid In₂O₃ from the Materials Project.", "In that growth, with the Fermi level at the conduction-band bottom, the formation energies, in the order in which the acceptors would pin it, are 0.39 eV for Ca on In (−), 3.78 eV for the In vacancy (3−), 1.26 eV for In on Ca (−), 2.57 eV for the Ca vacancy (2−), 2.73 eV for interstitial O (2−), 8.58 eV for O on In (5−), 7.94 eV for O on In (4−, spin 1/2), 6.68 eV for In on O (3−), 7.50 eV for O on In (3−), 5.39 eV for the In vacancy (2−, spin 1/2), 6.12 eV for In on O (2−, spin 1/2), 3.35 eV for interstitial O (−, spin 1/2), 6.74 eV for O on Ca (2−), 8.42 eV for O on In (2−, spin 1/2), 4.58 eV for the Ca vacancy (−, spin 1/2), 5.33 eV for In on O (−), 7.77 eV for O on Ca (−, spin 1/2) and 10.13 eV for O on In (−). Where a defect costs more at a greater charge, by these energies it never takes that charge with the Fermi level in the gap. Ca on In (−) has 6 O at 2.34 Å, where In had 6 O at 2.20 Å.", "HSE06 often falls short in a gap this wide. DD-RSH-CAM, a hybrid whose exact exchange follows the crystal's screening in r²SCAN, puts the band edges 4.9 eV apart, by our DFT code and without spin–orbit coupling. In oxides that is often 0.5 eV or more too wide. With its edges in place of HSE06's, the same defects would give a p-type limit of 3.03 eV and an n-type limit of −0.07 eV. In our tests on four oxides and nitrides, published n-type limits lay within about 0.2 eV of DD-RSH-CAM's, and three p-type ones between the two hybrids'.", "O on Ca (4+), O on In (3+) and O on In (2+) are left out, since each doesn't hold that charge here, and takes electrons from the valence band or from distant atoms. O on Ca (4−), O on Ca (3−), Ca on O (2−) and Ca on O (−) are left out, since each doesn't hold that charge here, and gives electrons to the conduction band or to distant atoms. Whether a defect holds a charge was tested only in PBEsol or r²SCAN, so a state that is left out might be held with the Fermi level between r²SCAN's band edge and HSE06's. The n-type limit lies beyond r²SCAN's own band edge, so such a state could pin the Fermi level sooner. A hole or an electron in a wide orbital that is made of a band's own states is taken to move with that band's edge from r²SCAN to HSE06. The formation energies above include that change, which is 0.23 eV for interstitial In (2+, spin 1/2), 0.23 eV for In on O (2+, spin 1/2) and 0.47 eV for In on Ca (−).", "The remaining notes are on the crystal's structure and ground state.", "The crystal lies 16 meV per atom above another structure of this formula, one built by analogy with a form of SrIn₂O₄, in space group Pnma."]}, "run_times": {"this_property": ["Our DFT code, r²SCAN single point (14 atoms, 4×4×4 k-mesh): 6 s on 4 vCPUs (Intel Xeon).", "Our DFT code, HSE06 single point with band energies (14 atoms, 4×4×4 k-mesh, bands at 1 k-point): 21 s on 16 vCPUs (Intel Xeon).", "Our DFT code, r²SCAN single point with band energies (14 atoms, 5×5×5 k-mesh, bands at 4 k-points): 4 s on 4 vCPUs (Intel Xeon 6975P-C).", "Our DFT code, r²SCAN DFPT Γ-point phonons, permittivity and Born charges with their ground state (14 atoms, 4×4×4 k-mesh, further k-points of its own for the field's response): 55 s on 4 vCPUs (Intel Xeon 6975P-C).", "pydefect, finite-size charge corrections, 113 runs: 2 to 3 s each on 4 vCPUs (AMD EPYC), summing to 4.4 min.", "Our DFT code, r²SCAN DFPT permittivity and Born charges with their ground state (14 atoms, 4×4×4 k-mesh, further k-points of its own for the field's response): 9 s on 16 vCPUs (AMD EPYC).", "Our DFT code, RPA@r²SCAN dielectric matrix at one q-point with its ground state (14 atoms, 4 k-points, 833 empty bands, 150 eV screening cutoff): 10 s on 16 vCPUs (AMD EPYC).", "Our DFT code, DD-RSH-CAM single point (14 atoms, 4×4×4 k-mesh): 13 s on 16 vCPUs (AMD EPYC).", "Our DFT code, DD-RSH-CAM's screened stand-in single point with band energies (14 atoms, 4×4×4 k-mesh, bands at 1 k-point): 18 s on 16 vCPUs (AMD EPYC).", "Its runs, timed or not, include those on the perfect crystal, and any on an element, but not those behind its hull of competing phases."]}}